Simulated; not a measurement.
{"formula": "Bi2InRhO6", "space_group": "P2_1/c", "property": "refractive index and optical absorption", "method": {"name": "r²SCAN by independent particles, moved to HSE06's gap, without excitons, local fields, phonons or spin–orbit coupling", "program": "dft", "known_error": "In our tests on 54 crystals with direct gaps over 1.2 eV, it missed the refractive index measured below the gap by 3% on average, while Abbe numbers were about a quarter too high, and absorption near the edge was often only half the measured."}, "notes": ["If p, d or f levels of Bi form a band edge, spin–orbit coupling mixes them, which can brighten a weak or forbidden transition, though not one that parity forbids, and can shrink the spread between polarisations.", "The onsets share the error of HSE06's gap. In our tests on 13 compounds of Ru, Rh or Os without moments, to which it gave under 2.3 eV, HSE06's gap was always wider than the measured one, by 0.35 eV on average.", "Coordinates of k are in the reciprocal axes of the conventional cell.", "The remaining notes are on the crystal's structure and ground state.", "The gap of an oxide of Zn, Cd, In or tetravalent Sn in r²SCAN is often half the real one."], "caution": "Some of these results are doubtful; see the notes after them.", "structure": {"cell": {"a": 5.552, "b": 5.931, "c": 9.597, "beta": 123.67}, "sites": [["Bi", "4e", 0.2384, 0.062, 0.7284], ["In", "2a", 0, 0, 0], ["Rh", "2d", 0.5, 0, 0.5], ["O", "4e", 0.1496, 0.0494, 0.2599], ["O", "4e", 0.2007, 0.6708, 0.024], ["O", "4e", 0.3653, 0.2222, 0.0715]], "relaxed_in": "r²SCAN", "starting_structure": "a calculated one from the Alexandria database"}, "values": {"refractive_index_at_long_wavelengths": 2.56, "electronic_permittivity": 6.54, "refractive_index_at_589_nm": 2.77, "refractive_index_at_589_nm_by_polarisation": {"at 22° from c": 2.69, "along b": 2.72, "at 11° from a": 2.9}, "birefringence_at_long_wavelengths": 0.128, "birefringence_at_589_nm": 0.216, "abbe_number": null, "onset_of_direct_absorption_at_1_per_μm_eV": 2.3, "onset_above_band_gap_eV": 0.06, "onset_of_direct_absorption_at_10_per_μm_eV": 2.8, "direct_absorption_at_589_nm_per_μm": 0, "efficiency_of_an_ideal_solar_cell_0.5_μm_thick_by_direct_absorption_percent": 16.0}, "ground_state": {"method": "r²SCAN", "program": "dft", "energy_above_hull_meV_per_atom": 45, "magnetic_order": "none"}, "notes_on_the_results": {"notes": ["Every transition is moved up by 0.96 eV, which makes the least direct gap 2.24 eV, as in HSE06. That is also its band gap, to within 0.02 eV.", "The transition across r²SCAN's least direct gap, at a point near k = (0.06, 0, −0.01), is weak: its Kane energy 2|p|²/m is 0.05 eV, as a mean over polarisations. The first transition at that point whose mean Kane energy is 1 eV or more lies 1.26 eV higher.", "Some polarisation reaches 1 per μm at 2.25 eV, and at 2.43 eV all of them do, a spread of 0.18 eV. The first polarisation lies nearly perpendicular to the bc plane and the last at 7° from c, 88° apart.", "Up to 9 eV, the mean ε₂, smoothed by 0.1 eV, has a peak of 9.1 at 5.8 eV.", "The mean index rises by 0.2296 from 656 to 486 nm, for an Abbe number of 7.7, which doesn't count, since the crystal absorbs at or near those wavelengths.", "Sunlight (AM1.5G) offers 10.0 mA/cm² above the band gap of 2.23 eV, of which a film 500 nm thick on a mirror, with no reflection at its front, absorbs 9.0. With only the radiative loss of a perfect absorber with that gap, a film's efficiency would be 16.0%.", "Spin–orbit coupling, which is left out, narrows the least direct gap by 0.10 eV, and may move the onsets by as much."]}, "run_times": {"this_property": ["HSE06 single point with band energies (20 atoms, 60 k-points, bands at 9 k-points): 36 s on 16 vCPUs (AMD EPYC).", "r²SCAN single point with independent-particle optics (20 atoms, 72 k-points, 36-point k-mesh for the optics, 164 bands, k·p interpolation between the k-points): 2.1 min on 4 vCPUs (AMD EPYC).", "r²SCAN single point with independent-particle optics (20 atoms, 72 k-points, 1 k-point for the optics, 36 empty bands): 47 s on 4 vCPUs (AMD EPYC).", "Together these used 21 vCPU-minutes."]}}